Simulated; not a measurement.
{"formula": "BaMgO2", "space_group": "P3_121", "property": "electric field gradients and quadrupole couplings", "method": {"name": "r²SCAN", "program": "dft", "known_error": "In our tests on 74 crystals, 83 quadrupole couplings of various elements lay typically 10% from the measured ones, and within 25% four times in five, though small ones can be far off."}, "notes": ["The gradients are for atoms at rest. Vzz is the tensor's principal value of largest size. A coupling is the size of eQVzz/h, for the isotope's tabulated quadrupole moment Q (Stone, IAEA, INDC(NDS)-0833, 2021).", "The remaining notes are on the crystal's structure and ground state.", "The gap in r²SCAN is typically 20 to 30% too narrow, by our tests."], "structure": {"cell": {"a": 5.901, "c": 6.753}, "sites": [["Ba", "3a", 0.3453, 0, "1/3"], ["Mg", "3b", 0.4248, 0, "5/6"], ["O", "6c", 0.1308, 0.702, 0.9599]], "relaxed_in": "r²SCAN", "starting_structure": "a calculated one from the Materials Project"}, "values": {"sites": {"Ba": {"Vzz_1e21_V_per_m2": -4.88, "asymmetry": 0.35, "isotope": "137Ba", "quadrupole_coupling_size_MHz": 27.9, "highest_NQR_line_MHz": 14.2}, "Mg": {"Vzz_1e21_V_per_m2": -1.9, "asymmetry": 0.04, "Vzz_axis": "at 27° to its shortest bond (to O)", "isotope": "25Mg", "quadrupole_coupling_size_MHz": 9.13, "highest_NQR_line_MHz": 2.74}, "O": {"Vzz_1e21_V_per_m2": 1.71, "asymmetry": 0.49, "isotope": "17O", "quadrupole_coupling_size_MHz": 1.06, "highest_NQR_line_MHz": 0.304}}}, "ground_state": {"method": "r²SCAN", "program": "dft", "energy_above_hull_meV_per_atom": 55, "magnetic_order": "none"}, "notes_on_the_results": {"notes": ["Among the atoms of Mg, Vzz lies along 3 different directions."]}, "run_times": {"this_property": ["r²SCAN single point with electric field gradients (12 atoms, 243 k-points): 13 s on 4 vCPUs (AMD EPYC)."]}}